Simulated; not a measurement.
{"material": "Fd-3m C(110) on P4₂/mnm RuO₂(100), which rearranged", "what": "A dielectric film's permittivity, and the inverse capacitance of its ideal interface, calculated in r²SCAN+rVV10", "check_against_measurements": "The interface capacitance from this method failed its check against measurements, so it is only an ideal, abrupt interface's and shouldn't be taken for a real device's. On six measured capacitors it did worse than guessing, being about 60 m²/F too low for two of amorphous Al₂O₃, for which sapphire stood in, and from 7 too low to 9 too high for the others. The permittivities were far better than guessing, but also missed the bars that were set beforehand: the static one through a few crystals with soft modes, and the electronic one narrowly.", "cell": {"method": "Both lattices are from r²SCAN+rVV10 in VASP, and the electrode is strained to fit the film. This is the pair's smallest fit, whose faces needn't be those that would grow. The learned potential PET-MAD, with D3's dispersion, relaxed 32 placings and chose the endings and how the two lie. r²SCAN+rVV10 in our DFT code then relaxed the stack to 0.01 eV/Å, within any symmetry that it nearly had, and with the electrode's last 3 Å held where that potential left it. The DFT runs have no spin. It wasn't searched for unstable modes, and nothing tests whether the two would react.", "film": {"bulk_lattice_lengths_A": [3.559, 3.559, 3.559], "atoms": 108, "thickness_between_outer_atoms_A": 21.0, "plane_at_the_interface_before_relaxing": "6 C"}, "electrode": {"bulk_lattice_lengths_A": [4.469, 4.469, 3.11], "atoms": 36, "thickness_between_outer_atoms_A": 13.2, "plane_at_the_interface_before_relaxing": "2 O", "strain_in_the_plane": "−0.9% and −2.5%"}, "shortest_distance_across": "1.36 Å, from the electrode's O to the film's C"}, "warnings": ["Hydrogen closes the film's outer face.", "Some of these results are doubtful; see the notes after them."], "definitions": "The permittivity is along the film's normal. For a film of thickness t, 1/C per area is t/(ε ε₀) plus this one interface's inverse capacitance, and a capacitor's other interface adds its own. t counts from where the film would begin if all its atoms had the density of its middle, and each Å by which that plane is moved into the film adds 11.29/ε m²/F. A negative value only means that the film acts thinner than t. The added oxide thickness is the same quantity in Å of SiO₂. The electrode's imperfect screening is included. A small part of that, the Fermi level's rise within its bands, was worked out from its levels outside the program. Here t counts from 0.39 Å above the electrode's highest atom. Our DFT code's own output counts t from the input's dielectric_boundary, midway between the two sides, and lacks that small part, so it prints another value.", "with_relaxed_ions": {"method": "r²SCAN+rVV10, on 6×4 k-points with 0.15 eV of Gaussian smearing. A charged sheet over the film draws in 3×10¹² electrons per cm², and the values come from a straight line through the potential's change in the film. The ions relax in its field, at 0 K, with the film free along its normal and in shear but clamped in its plane. Constant forces cancel those that the first relaxation left.", "program": "Our DFT code (PAW, 500 eV)", "known_error": "The permittivity was a median of 4% from measurements at room temperature, on 39 crystals, but four of the five measured above 30 came out 18 to 110% too high. The inverse capacitance failed its check, and in trials on about 40 stacks a thicker film, a tighter relaxation or an electrode's finer k-mesh moved it by up to 0.8 m²/F, but for one that then fell into another structure.", "warnings": ["Some of these results are doubtful; see the notes after them."], "errors_from_the_lines_bend_and_any_leak_alone": {"permittivity": 0.1, "inverse_capacitance_m2_per_F": 0.5}, "static_permittivity": 5.91, "inverse_interface_capacitance_m2_per_F": -4.0, "added_oxide_thickness_A": -1.4, "notes_on_the_results": {"warnings": ["The gate stack's results may be inaccurate because the permittivity varies by 2.3% near the middle of the film. Use a thicker film of one material."]}}, "with_frozen_ions": {"method": "r²SCAN+rVV10, on 6×4 k-points with 0.15 eV of Gaussian smearing. A charged sheet over the film draws in 3×10¹² electrons per cm², and the values come from a straight line through the potential's change in the film. The ions are frozen.", "program": "Our DFT code (PAW, 500 eV)", "known_error": "The permittivity was 5% too high on average, against 36 measured crystals. This inverse capacitance wasn't compared with measurements. A k-mesh twice as fine moved it by up to 0.3 m²/F on ten electrodes. VASP repeated it within 0.5 on five of the six stacks that had a value in both codes.", "warnings": ["Some of these results are doubtful; see the notes after them."], "errors_from_the_lines_bend_and_any_leak_alone": {"permittivity": 0.1, "inverse_capacitance_m2_per_F": 0.5}, "electronic_permittivity": 5.92, "inverse_interface_capacitance_m2_per_F": -3.9, "added_oxide_thickness_A": -1.3, "notes_on_the_results": {"warnings": ["The gate stack's results may be inaccurate because the permittivity varies by 2.3% near the middle of the film. Use a thicker film of one material."]}}, "bulk_crystal": {"method": "The dielectric response of the film's bulk crystal in r²SCAN+rVV10, along the film's normal, at 0 K and in a fixed cell", "program": "our DFT code", "known_error": "Against measurements, the electronic value was 5% too high on average (41 crystals). The static one was a median of 5% off (43), but up to 60% too high where a mode is soft, and over three times too high in rutile.", "pressure_at_this_lattice_GPa": -0.5, "static_permittivity": 5.79, "electronic_permittivity": 5.79}, "structure": {"about": "As relaxed above. The first 108 atoms are the film's.", "cell_in_the_plane_A": [[2.516, 3.559], [-5.033, 3.559]], "symbols": "C C C C C C C C C C C C C C C C C C C C C C C C C C C C C C C C C C H H C C C C C C C C C C C C C C C C C C C C C C C C C C C C C C C C C C H H C C C C C C C C C C C C C C C C C C C C C C C C C C C C C C C C C C H H O Ru O O Ru O O Ru O O Ru O O Ru O O Ru O O Ru O O Ru O O Ru O O Ru O O Ru O O Ru O", "positions_A": "-1.25 6.23 40.32; -2.51 5.37 40.32; -2.51 4.46 39.09; -1.25 3.58 39.09; -3.76 2.69 37.83; -2.51 5.35 37.83; -2.51 4.46 36.58; -1.25 3.57 36.57; -1.25 6.24 35.32; -2.51 5.35 35.32; -2.51 4.46 34.06; -1.25 3.57 34.06; -1.25 6.24 32.80; -2.51 5.35 32.80; -2.51 4.46 31.54; -1.25 3.57 31.54; -3.76 2.68 30.29; -2.51 5.35 30.29; -2.51 4.46 29.03; -1.25 3.57 29.03; -3.76 2.68 27.77; -2.51 5.35 27.77; -2.51 4.46 26.52; -1.25 3.57 26.51; -3.77 2.68 25.26; -2.51 5.35 25.26; -2.51 4.46 24.01; -1.25 3.58 24.00; -1.25 6.24 22.74; -2.51 5.35 22.76; -2.51 4.45 21.54; -1.25 3.62 21.48; -1.23 6.18 20.29; -2.50 5.30 20.30; -3.76 3.26 41.24; -2.51 4.78 41.24; 1.27 2.67 40.32; 0.01 1.81 40.32; 0.01 0.90 39.09; -3.76 3.58 39.09; 1.27 2.69 37.83; 0.01 1.79 37.83; 0.01 0.91 36.57; -3.76 3.57 36.57; 1.27 2.69 35.32; 0.01 1.80 35.32; 0.01 0.91 34.06; -3.76 3.57 34.06; 1.27 2.68 32.80; 0.01 1.80 32.80; 0.01 0.91 31.54; -3.76 3.57 31.54; 1.27 2.68 30.29; 0.01 1.80 30.29; 0.01 0.91 29.03; -3.76 3.57 29.03; 1.27 2.68 27.77; 0.01 1.80 27.77; 0.01 0.90 26.51; -3.76 3.57 26.51; 1.27 2.68 25.25; 0.01 1.79 25.25; 0.01 0.90 23.99; -3.76 3.57 24.00; 1.27 2.68 22.73; 0.01 1.80 22.73; 0.01 0.89 21.44; -3.77 3.58 21.47; 1.31 2.66 20.21; -0.04 1.89 20.25; 1.27 3.26 41.24; 0.01 1.22 41.24; -1.25 2.67 40.32; -2.51 1.81 40.32; 0.01 4.46 39.09; 1.27 3.58 39.09; -1.25 2.69 37.83; 0.01 5.35 37.83; 0.01 4.46 36.57; 1.27 3.57 36.57; -1.25 2.68 35.32; 0.01 5.35 35.32; 0.01 4.46 34.06; 1.27 3.57 34.06; -1.25 2.68 32.80; 0.01 5.35 32.80; 0.01 4.46 31.54; 1.27 3.57 31.54; -1.25 2.68 30.29; -2.51 1.80 30.29; 0.01 4.46 29.03; 1.27 3.57 29.03; -1.25 2.68 27.77; 0.01 5.35 27.77; 0.01 4.46 26.51; 1.27 3.57 26.51; -1.25 2.68 25.26; 0.01 5.35 25.25; 0.01 4.46 24.00; 1.27 3.57 23.99; -1.24 2.68 22.74; -2.50 1.80 22.73; 0.02 4.44 21.47; 1.28 3.57 21.46; -1.26 2.64 20.37; -2.48 1.84 20.29; -1.25 3.26 41.24; 0.01 4.78 41.24; -0.45 2.79 6.00; -1.36 4.17 6.92; 0.46 4.08 7.76; -2.07 3.18 8.36; -1.32 1.56 9.21; -0.58 5.28 10.06; -0.58 2.61 10.65; -1.33 4.22 11.51; 0.45 4.06 12.36; -2.07 3.17 12.93; -1.32 1.55 13.79; -0.57 5.29 14.64; -0.56 2.61 15.20; -1.30 4.23 16.04; 0.42 4.06 16.95; -2.02 3.11 17.42; -1.37 1.58 18.49; -2.41 4.50 19.21; -2.97 4.57 6.00; 1.15 2.39 6.92; -2.05 5.86 7.76; 0.45 1.40 8.36; -3.83 3.34 9.21; 1.94 3.50 10.07; -3.09 4.39 10.65; 1.19 2.44 11.50; -2.07 5.83 12.35; 0.45 1.39 12.93; -3.85 3.33 13.78; 1.94 3.50 14.67; -3.08 4.39 15.20; 1.19 2.43 16.11; -2.07 5.80 16.92; 0.43 1.30 17.46; -3.71 3.30 18.29; 1.63 3.30 19.02"}, "notes_on_the_results": {"warnings": ["The electrode's bonds have changed by 0.24 Å rms since it was joined, so it may no longer have the named structure.", "At the interface, 1 O of the electrode's atoms lost at least half of their bonds within it."]}, "run_times": ["structure search with the learned potential PET-MAD and D3 (144 atoms): 534 s on 16 vCPUs (AMD EPYC).", "r²SCAN+rVV10 relaxation of the stack in our DFT code (144 atoms): 255 s on 32 vCPUs (AMD EPYC).", "r²SCAN+rVV10 gating of the stack with frozen ions in our DFT code (144 atoms): 424 s on 16 vCPUs (AMD EPYC).", "r²SCAN+rVV10 gating of the stack with relaxed ions in our DFT code (144 atoms): 734 s on 32 vCPUs (AMD EPYC).", "r²SCAN+rVV10 dielectric response of the bulk crystal in our DFT code (2 atoms): 11 s on 16 vCPUs (AMD EPYC)."]}